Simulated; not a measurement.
{"formula": "Ag4Te3Se2", "space_group": "C2/m", "property": "orbital make-up of the electronic states", "method": {"name": "r²SCAN+rVV10, with Löwdin's projections of the states", "program": "our DFT code", "known_error": "In our tests on 61 crystals, our DFT code and VASP agreed within 0.05 eV on a centre and 1 point on a share nine times in ten, but another choice of orbitals often changes a share by 10 to 60% of itself, and typically moves a centre by 0.1 eV, or by 0.3 for an early metal's d and 0.7 for a metal's p."}, "notes": ["Our DFT code projects the states on free atoms' orbitals, made orthogonal by Löwdin's method, and our own script averages over energy, so counts and shares are approximate.", "A shell's centre is the mean energy of the middle 80% of its filled states, over all its element's atoms, and its marks are the means around their 10% and 90% points. Its count includes its share of the bonds, so a formally empty shell has one too.", "Energies are from the Fermi level, and states are counted down to −12 eV, or −17 for Te 5s, Te 5p and Se 4p. A shell may have gaps between its marks, so its centre is a mean and needn't be a level. Weight in a distant band can pull a mark far out, and the centre too.", "Densities of states are of both spins, and are converged to about 5%, except beside narrow peaks and in dips. Those at the Fermi level are averaged over about 0.1 eV, so beside a steep edge they take in its tail.", "The rest of the states lies in shells that aren't named, such as most elements' outer s, or in no orbital, as between the atoms. Most metals' empty p shells aren't projected on, so their neighbours' counts and shares take in part of that weight.", "These states are calculated without spin–orbit coupling, which would split Se 4p and Te 5p."], "caution": "The crystal's structure or ground state is in some doubt; see the notes after the results.", "structure": {"cell": {"a": 10.527, "b": 4.4, "c": 11.207, "beta": 112.79}, "sites": [["Ag", "4i", 0.0954, 0, 0.4328], ["Ag", "4i", 0.6311, 0, 0.9273], ["Te", "2a", 0, 0, 0], ["Te", "4i", 0.1457, 0, 0.7738], ["Se", "4i", 0.3073, 0, 0.6498]], "relaxed_in": "r²SCAN+rVV10", "starting_structure": "a calculated one from the Alexandria database"}, "values": {"filled_shells": {"Ag 4d": {"electrons_per_atom": 9.8, "centre_eV": -4.43, "lower_mark_eV": -5.4, "upper_mark_eV": -3.1}, "Te 5s": {"electrons_per_atom": 1.9, "centre_eV": -11.31, "lower_mark_eV": -13.4, "upper_mark_eV": -6.7}, "Te 5p": {"electrons_per_atom": 4.3, "centre_eV": -3.0, "lower_mark_eV": -5.8, "upper_mark_eV": -0.6}, "Se 4p": {"electrons_per_atom": 4.6, "centre_eV": -3.14, "lower_mark_eV": -5.7, "upper_mark_eV": -0.8}}, "states_at_the_fermi_level_per_eV_per_atom": 0.25, "mean_states_per_eV_per_atom_in_ranges_from_the_fermi_level": {"−1.5 to 0 eV": 0.59, "−0.3 to 0 eV": 0.29, "0 to 0.3 eV": 0.31, "0 to 1.5 eV": 0.28}, "shares_at_the_fermi_level_percent": {"Te 5p": 44, "Se 4p": 31, "Ag 4d": 16, "Te 5s": 1, "the rest": 9}, "states_at_the_fermi_level_per_eV_per_atom_of_its_element": {"Ag 4d": 0.088, "Te 5s": 0.007, "Te 5p": 0.33, "Se 4p": 0.35}}, "ground_state": {"method": "r²SCAN+rVV10", "program": "our DFT code", "energy_above_hull_meV_per_atom": 137, "magnetic_order": "none"}, "notes_on_the_results": {"notes": ["Within 1.5 eV of the Fermi level the density of states, per eV and atom and averaged over about 0.1 eV, is highest (0.75) at −0.85 eV. Within 1.5 eV of the Fermi level it is lowest (0.078) at +0.80 eV.", "The remaining notes are on the crystal's structure and ground state.", "The crystal's relaxation moved far from the starting structure."]}, "run_times": {"this_property": ["Our DFT code, r²SCAN+rVV10 single point with density of states (9 atoms, 9×9×9 k-mesh, 16×16×16 k-mesh for the density of states): 2.0 min on 16 vCPUs (AMD EPYC)."]}}